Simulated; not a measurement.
{"formula": "SrCuAlS3", "space_group": "P2_1/m", "property": "spin–orbit splittings at the band edges", "method": {"name": "r²SCAN with spin–orbit coupling", "program": "dft", "known_error": "In our tests on 11 semiconductors with no atom heavier than tellurium, r²SCAN's split-off energies were typically 5% under the measured ones (in Carrier and Wei, arXiv:cond-mat/0403409), while its gaps are usually too narrow, and its spin splittings have had only one test against measurement (Sakano et al., arXiv:1205.3005)."}, "notes": ["The bands, and so the gap, were made self-consistent with spin–orbit coupling, with no atom moved.", "The crystal has an inversion, which with time reversal keeps every level twofold, so no band's spins are split.", "The remaining notes are on the crystal's structure and ground state.", "r²SCAN puts Cu's and Ag's filled d levels too high, so such a compound's gap is typically 0.6 to 1.1 eV too narrow, and can close."], "structure": {"cell": {"a": 7.713, "b": 3.749, "c": 8.392, "beta": 106.39}, "sites": [["Sr", "2e", 0.2043, 0.25, 0.2541], ["Cu", "2e", 0.0737, 0.25, 0.5855], ["Al", "2e", 0.6684, 0.25, 0.15], ["S", "2e", 0.1222, 0.25, 0.8682], ["S", "2e", 0.5486, 0.25, 0.8559], ["S", "2e", 0.7555, 0.25, 0.45]], "relaxed_in": "r²SCAN", "starting_structure": "a calculated one from the Open Quantum Materials Database"}, "values": {"r²SCAN_gap_without_the_coupling_eV": 1.49, "r²SCAN_gap_with_the_coupling_eV": 1.49, "valence_top_at": "Γ", "conduction_bottom_at": "Γ", "valence_spin_splitting_meV": 0, "valence_spin_splitting_coefficient_α_eV_Å": 0, "conduction_spin_splitting_meV": 0, "conduction_spin_splitting_coefficient_α_eV_Å": 0}, "ground_state": {"method": "r²SCAN", "program": "dft", "energy_above_hull_meV_per_atom": 103, "magnetic_order": "none"}, "notes_on_the_results": {"notes": ["Without the coupling, neither edge is a threefold level that lies clear of the other bands, so no split-off energy is given."]}, "run_times": {"this_property": ["r²SCAN+SOC single point with band energies (12 atoms, 36 k-points, with a search for the band edges over many further k-points): 13 s on 16 vCPUs (AMD EPYC)."]}}